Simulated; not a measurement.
{"formula": "Sc3Ru3AsP2", "space_group": "P-62m", "property": "optical response and colour of a metal", "method": {"name": "r²SCAN", "program": "dft", "known_error": "In our tests on 21 metals, its reflectance near 633 nm missed the measured one by 4 percentage points in the median, but by 19 to 28 in copper, TiN and AuAl₂, and in an earlier test by 38 in VN."}, "notes": ["The spectrum is that of independent particles, without local fields or spin–orbit coupling. The free electrons' damping isn't calculated, but taken as 0.1 eV. The transitions between bands are smeared by 0.1 eV, and their lifetimes, which would smooth peaks and dips, are left out.", "A reflectance is a flat surface's at normal incidence, and the colour is that of its mirror reflection in daylight. They and ε are means over polarisations. The film is free-standing and has that mean ε, and the sunlight is AM1.5G. The sphere is far smaller than the wavelength, and a value for a range is a mean over photon energy. The dip is the lowest clear local minimum from 390 to 750 nm, and its place is only rough.", "The lowest plasmon is taken as the first energy at which ε₁ rises through zero with an ε₂ under 2, or under 5 if that zero is sharp. The strongest peak of energy loss can lie far higher. Over 8 eV ε₁ often grazes zero, so the plasmon can be many eV wide, and another zero could have counted. Its energy hasn't been tested against measurement."], "caution": "Some of these results are doubtful; see the notes after them.", "structure": {"cell": {"a": 6.546, "c": 3.726}, "sites": [["Sc", "3f", 0.4165, 0, 0], ["Ru", "3g", 0.7497, 0, 0.5], ["As", "1a", 0, 0, 0], ["P", "2d", "1/3", "2/3", 0.5]], "relaxed_in": "r²SCAN", "starting_structure": "a calculated one from the Open Quantum Materials Database"}, "values": {"unscreened_plasma_energy_of_free_electrons_eV": 4.02, "least_unscreened_plasma_energy_over_polarisations_eV": 1.68, "polarisation_of_plasmon_and_onset": "along c", "lowest_plasmon_eV": 20.74, "interband_onset_eV": null, "reflectance_percent": {"450 nm": 47, "550 nm": 45, "633 nm": 49, "650 nm": 49}, "permittivity_at_633_nm": {"ε1": 9.6, "ε2": 21}, "dip_in_reflectance": {"wavelength_nm": 530, "reflectance_percent": 45}, "interband_ε2": {"0.5 eV": 5.8, "0.75 eV": 10, "1 eV": 23, "1.25 eV": 15, "1.5 eV": 15, "2 eV": 20, "3 eV": 19, "5 eV": 8.6}, "colour_CIELAB": {"L*": 74, "a*": 3, "b*": -1, "C*": 4}, "sunlight_absorbed_by_an_opaque_piece_percent": 48, "daylight_through_a_10_nm_film_percent": 25, "width_of_hyperbolic_range_eV": 0.61, "absorption_of_a_small_sphere_in_water_um2_per_um3": {"400 to 700 nm": 11, "700 to 1350 nm": 5.9}, "mean_interband_ε2_from_800_to_2500_nm": 15}, "ground_state": {"method": "r²SCAN", "program": "dft", "energy_above_hull_meV_per_atom": 53, "magnetic_order": "none"}, "notes_on_the_results": {"notes": ["The free electrons' plasma energy is 4.02 eV (1.7 across c and 6.5 along c). The plasmon is given for light polarised along c, where the crystal conducts best. That polarisation's ε₁ first rises through zero at 1.57 eV, but with an ε₂ of 6.1 that is too damped to count as a plasmon. The lowest zero that is sharp, or has little loss, is the plasmon at 20.74 eV.", "Up to 8 eV, the mean ε₂ of the transitions between bands has local peaks of 23 at 1.0 eV, 20 at 2.0 eV and 20 at 2.9 eV. For light polarised along c, the ε₂ of the transitions between bands is already over 1 at 0.3 eV, the lowest energy that is looked at, so no onset is given. A clear window, in which it stays under 1 just above the plasmon, is looked for only where the plasmon lies under 5 eV.", "At 633 nm, depending on the polarisation, it reflects 52% across c and 45% along c, a contrast of 7 points.", "Between 0.5 and 5 eV, a small sphere of it in water absorbs with its most prominent peak at 1.48 eV, where its cross-section for each volume is 11 μm² per μm³ and ε is −3.3 + 6.1i for the polarisation that absorbs most. By 5 eV that cross-section has risen further, to 54. The sphere's plasmon needs ε₁ near −3.5 and a small ε₂.", "From 0.35 eV to 0.96 eV the crystal is hyperbolic: ε₁ is negative for one polarisation and positive for another, and in both larger in size than ε₂. The loss matters least at 0.53 eV, where ε is 27 + 9.1i across c and −127 + 32i along c. Its lower end is set by the positive ε₁, and just beyond it ε is 11 + 11i across c. Its upper end is set by the positive ε₁, and just beyond it ε is 30 + 31i across c.", "Its free electrons move almost only along one direction. Such a metal often opens a gap by a Peierls distortion, which needs a larger cell or less symmetry than the relaxation allows."]}, "run_times": {"this_property": ["r²SCAN single point with independent-particle optics (9 atoms, 588 k-points, 128 bands, k·p interpolation between the k-points): 81 s on 4 vCPUs (AMD EPYC)."]}}